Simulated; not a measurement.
{"fragment": "H", "formula": "H", "covered_by": "Rh*, 32 in the cell, or 20.2 a nm²", "face": "MnP-type RhSi(011)", "about": "Part of a network of reactions for the thermal atomic layer deposition of RhSi on itself. The slab was cut from the crystal at rev-vdW-DF2's lattice (a = 5.570, b = 3.107, c = 6.393 Å), and is 7.0 Å thick, with its lowest 50% of atoms held and Si outermost. In rev-vdW-DF2 it had the lowest surface energy of 38 endings of 9 low-index faces that aren't polar, each in its smallest cell, at chemical potentials midway between those of the film's equilibria with its two neighbouring solids. In rev-vdW-DF2's tests of this slab with Cl, CO and an adatom, a finer k-mesh than the energies' moved an energy of adsorption by up to 0.02 eV (1.2%), and more held layers by 0.05 eV (3.8%), where the percentages are of those energies' mean size. The film is taken to be this form of the crystal, though it may grow in another, or be amorphous.", "method": "Plane-wave PAW DFT in our DFT code. rev-vdW-DF2 made the structures and vibrations, from starts that learned potentials proposed, and r²SCAN+rVV10, optB88-vdW and RPBE are single points on those structures. optB88-vdW is close kin to rev-vdW-DF2, so their agreement shows little. RPBE has no dispersion, so it binds large fragments too weakly, to the slab and to each other. A star marks what is adsorbed. Energies are electronic, with no zero-point energy unless they say so. PET-MAD ran with D3 dispersion. The slab is Rh48Si48, with its lowest 48 atoms held, in a cell of 1.58 nm² by 25 Å, with a dipole correction. Its k-mesh is 2×2 shifted for structures and 2×2 shifted for energies, which are extrapolated from a Gaussian smearing of 0.2 eV. Each energy had a search for lower electronic states. rev-vdW-DF2's also tested for a magnet, and the other methods have spin only where it found one. In a bond or a structure the slab's atoms are marked (s) and the layer's (l), and z is from the slab's highest atom under the layer alone. Atoms count as bonded within 1.22 times the sum of their covalent radii plus 0.1 Å, and hollows of different stacking aren't told apart. Wavenumbers are with the slab held still, so by the reduced mass the stretch of a bond to one of its atoms is too low, by up to about half where that atom is much the lighter. The layer is held still too, so the stretch of a heavy atom's bond to one of its light atoms can be several times too low. The layer serves as the surface. Its atoms stay near their places in the lowest arrangement found in which all touch the slab, and none of the slab's moves by over about 1.8 Å. Each energy is taken against that layer alone. Whatever the equation names is added to the whole layer. Whether such a layer would form, or last at a process's temperature, isn't tested here.", "the_layer_alone_in_rev-vdW-DF2": {"copies_by_their_bonds": {"Rh to 4 Rh and 2 Si": 8, "Rh to 1 Rh and 2 Si": 8, "Rh to 1 Si": 8, "Rh to 1 Rh and 1 Si": 8}, "contacts_of_bonding_length_between_copies": {"Rh–Rh": 96}, "it_rebuilds_the_face": "It moves atoms of the slab by up to about 0.8 Å."}, "known_errors": ["Against 9 binding energies of H, O and small molecules on Ru, Rh and Ir, derived from measurements, the mean absolute error was 0.33 eV (29% of the mean size) in rev-vdW-DF2, 0.49 (43%) in r²SCAN+rVV10, 0.33 (29%) in optB88-vdW and 0.29 (25%) in RPBE. In rev-vdW-DF2, all of them were too strong. RPBE's error is mostly that of NH₃ and two alkanes, which it binds too weakly or not at all. In rev-vdW-DF2, 7 differences between them of over 0.2 eV (0.61 on average) were 25% off, and 100% had the right sign. So rev-vdW-DF2 missed our pass mark (0.2 eV and 25%, with differences under 50% off and 85% right in sign). Trends between faces are barely tested. No measured case had a halogen, a precursor or a large ligand, or was on Mo or a compound.", "That check is of clean faces. Among spectators only two values were checked, water's binding among O on Ru and CO's barrier to burning among O on Rh (with 0.44 of a layer, against the measured 0.5), and the mean absolute error was 0.18 eV (20% of the mean size) in rev-vdW-DF2, 0.33 (37%) in r²SCAN+rVV10, 0.18 (21%) in optB88-vdW and 0.27 (30%) in RPBE. These are too few for a pass.", "A lower arrangement may exist. A fragment that is no step's reactant has seldom had such a start.", "Of 161 random states and tops on covered faces, a search twice as long from another seed found one lower by over 0.1 eV for 29 (18%), by 1.12 eV at most, and only a higher one for 25. It found one for 1 of the 2 that had none.", "In 14 random cases with no spin in the narrower cells, VASP's r²SCAN+rVV10 gave the saddles' heights over their two ends within 0.008 eV of this program's on average (1.0% of their mean size), and 0.04 eV at worst."], "search": "The learned potential PET-MAD relaxed 32 starts. Another learned potential relaxed the lowest again, with more starts. DFT relaxed 5 of the proposed structures.", "reaction": "0.5 H2(g) → H*", "its_energy_eV": {"covered": {"rev-vdW-DF2": -0.54, "r²SCAN+rVV10": -0.67, "optB88-vdW": -0.48, "RPBE": -0.39, "range": "0.28 eV, 54% of their mean size (0.19 eV without RPBE)", "signs": "agree"}, "clean": {"rev-vdW-DF2": -0.29, "r²SCAN+rVV10": -0.37, "optB88-vdW": -0.31, "RPBE": -0.22}}, "rise_from_the_clean_face_eV": {"rev-vdW-DF2": -0.26, "r²SCAN+rVV10": -0.29, "optB88-vdW": -0.17, "RPBE": -0.17, "range": "0.12 eV, 54% of their mean size (0.12 eV without RPBE)", "signs": "agree"}, "in_rev-vdW-DF2": {"bonded": "H to 3 Rh", "bonded_on_the_clean_face": "H to 1 Si", "bonds_to_the_slab_Å": {"H1–Rh(l)": [1.86, 1.86, 1.89]}, "bader_charge_e": -0.15, "work_function_eV": {"the_layer_alone": 5.11, "with_it": 5.11}, "wavenumbers_cm-1": "521 555 1155", "structure_Å": "H1 0.00 0.00 2.78; Rh(l) 0.47 1.29 1.53; Rh(l) -0.94 -0.95 1.48; Rh(l) 1.57 -0.98 2.40"}, "run_times": ["a search for a fragment's layers with the learned potential PET-MAD (132 atoms): 3,037 s on 16 vCPUs (AMD EPYC).", "anneals by molecular dynamics, and relaxations with a learned potential, and not DFT (128 atoms): 124 s on one shared H100.", "relaxations with a learned potential, and not DFT, 2 runs (128 to 129 atoms): 2 to 3 s each on one shared H100.", "rev-vdW-DF2 relaxation of a slab in our DFT code, 9 runs (128 to 129 atoms): 221 to 919 s each on 16 vCPUs (AMD EPYC, Intel Xeon).", "rev-vdW-DF2 single point on a slab in our DFT code, with a search for lower electronic states, 5 runs (128 to 129 atoms): 186 to 1,682 s each on 16 vCPUs (AMD EPYC, Intel Xeon).", "a search for a fragment's poses with the learned potential PET-MAD (129 atoms): 125 s on 16 vCPUs (Intel Xeon).", "r²SCAN+rVV10 single point on a slab in our DFT code, with a search for lower electronic states, 2 runs (128 to 129 atoms): 204 to 221 s each on 16 vCPUs (AMD EPYC).", "optB88-vdW single point on a slab in our DFT code, with a search for lower electronic states, 2 runs (128 to 129 atoms): 48 to 86 s each on 16 vCPUs (AMD EPYC, Intel Xeon).", "RPBE single point on a slab in our DFT code, with a search for lower electronic states, 2 runs (128 to 129 atoms): 39 to 82 s each on 16 vCPUs (AMD EPYC, Intel Xeon).", "rev-vdW-DF2 force constants of an adsorbate by finite differences in our DFT code (129 atoms): 169 s on 16 vCPUs (AMD EPYC)."]}